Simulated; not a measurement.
{"material": "amorphous SiO₂/largely crystalline HfO₂ with an oxide layer of 50% V and 50% Zr", "family": "dipole layers between amorphous silica and largely crystalline hafnia", "design": {"dopant": "V", "codopant": "Zr", "share": 50}, "added_cations_1e14_per_cm2": {"V": 3.63, "Zr": 3.63}, "method": "Learned potentials made this structure. NEP89 quenched the two films, and PET-MAD relaxed them, and then, with every mass set to 25 u, melted the middle of the stack at 5000 K, held it at 3200 K for 4.5 ps, cooled it to 1400 K in 9 ps and then to 100 K, and relaxed it. r²SCAN at 500 eV (PAW, Γ point, dipole correction) then relaxed it for up to 12 steps, towards 0.12 eV/Å. Atoms tagged 0 stayed where the potentials put them, and those tagged 2 moved as one body. The undoped stacks' and crystalline oxides' values were calculated beforehand in the DFT code, with the same PAW files. A threshold shift is the vacuum step of a blank, which is the same stack with a layer of HfO₂, less this stack's.", "check_against_measurements": "This method missed its check: for six elements, differences between mean shifts were 0.32 V off, where 0.25 was allowed and predicting no change gives 0.44. That supports a large change's direction, and not its size. The other quantities are unchecked. No measured shift was compared for V. No measured shift was compared for Zr.", "limits": "There is no silicon channel, gate metal or fixed charge, and the layer was put at the interface by hand. The potentials have no explicit long-range electrostatics. PET-MAD's energies favour large dipoles more than r²SCAN's do, so it probably exaggerates differences between layers. The slab's free faces can set its gap. The melt's height is fixed by an assumed volume for each oxide, which the added thickness mostly repeats.", "note": "This is one small glass. Its step scatters from glass to glass by 0.6 to 1.2 V, depending on the layer, so only the mean of many is a prediction. A state's shares are as the DFT code divides it among the atoms, and another division would give other shares.", "zero_of_the_shifts": "The blank only adds HfO₂ to HfO₂, which should shift nothing, yet its vacuum step lies 0.26 ± 0.05 V from that of the stack with no layer, for an unknown cause. So the zero of these shifts is unsure by about that much, and those from the blank were mostly more negative than the measured ones. This layer's mean shift is negative from the blank and positive from the stack with no layer, so the calculation doesn't show which way it moves a threshold.", "threshold_shift_of_all_cells_V": {"mean": -0.211, "standard_error": 0.069, "cells": 127, "mean_from_the_stack_with_no_layer": 0.052}, "r2SCAN": {"vacuum_step_hafnia_less_silica_eV": -2.8, "slab_gap_eV": 1.201, "highest_filled_state_shares": {"O": 0.96, "Si": 0.03, "Hf": 0.01, "Zr": 0.01, "V": 0.0}, "lowest_empty_state_shares": {"O": 0.26, "Si": 0.0, "Hf": 0.02, "Zr": 0.0, "V": 0.72}, "threshold_shift_V": 1.655, "largest_force_left_eV_per_angstrom": 0.11, "dopants": {"V": {"effective_coordination_number": 4.04, "oxygen_bond_angstrom": 1.732, "share_of_its_oxygens_on_Si": 0.19, "share_of_its_oxygens_on_Hf": 0.5}, "Zr": {"effective_coordination_number": 4.63, "oxygen_bond_angstrom": 2.038, "share_of_its_oxygens_on_Si": 0.38, "share_of_its_oxygens_on_Hf": 0.38}}, "Si_O_Si_bridges": 40, "oxygens_on_one_Si": 16, "O_O_bonds": 0}, "structure_from_the_learned_potentials": {"cell_angstrom": [10.5, 10.5, 30.0], "elements": "O O O O O O O O O Si O O Si Si O Si Si Si O O O O O O O Si O O O O O Si O O O O O O O O O O Si Si Si O Si O O O Si O O O Si Si O O Si Si Si O Si O Si Si O O Si O Si Si O Hf O O Hf Hf Hf O O Hf Hf O O O O Hf O O O O Hf Hf Hf Hf Hf O O O O Hf Hf O O O Hf O Hf O O O Hf Hf O O Hf O O Hf O Hf O O O Hf Hf O O O O O O Hf O O O O O O O O O O O Zr O O O O O Zr O O V O O V O Zr O V Zr O O O V O O O", "tags": "01101110110101000101001000100111001000011100110111111101000100000100111121112212122111121122111111222112222212221121222222121221111122122212111111111111111111111111111111", "positions_angstrom": [[2.528, 2.356, 7.986], [3.81, 9.242, 8.908], [9.256, 0.297, 10.788], [9.384, 2.866, 5.714], [3.374, 3.907, 11.538], [6.284, 5.515, 11.965], [8.831, 8.698, 14.974], [5.701, 1.542, 8.372], [4.207, 1.789, 10.459], [2.377, 8.792, 9.552], [9.777, 0.232, 5.983], [0.545, 6.278, 12.176], [1.121, 2.605, 8.76], [5.478, 1.914, 17.751], [4.651, 5.591, 5.444], [5.046, 5.304, 8.598], [5.757, 1.38, 6.759], [10.099, 9.696, 9.912], [10.267, 6.33, 7.799], [8.634, 2.701, 11.995], [6.161, 8.542, 8.101], [0.676, 4.146, 8.604], [2.552, 4.901, 13.741], [8.3, 8.687, 6.432], [2.06, 7.514, 8.584], [2.782, 2.344, 6.368], [0.96, 9.703, 14.465], [6.246, 7.569, 5.658], [6.214, 5.723, 7.566], [10.081, 8.173, 10.496], [1.211, 9.937, 9.643], [9.832, 6.717, 11.155], [2.756, 3.814, 5.68], [6.211, 10.37, 6.284], [6.889, 1.73, 10.477], [10.495, 1.789, 7.919], [9.468, 9.701, 8.438], [2.093, 6.323, 6.275], [4.251, 1.66, 6.146], [5.281, 8.611, 10.924], [1.503, 2.338, 10.292], [8.162, 2.584, 14.582], [6.706, 8.83, 6.604], [8.045, 3.649, 6.3], [4.009, 8.264, 11.973], [7.437, 0.51, 12.789], [3.29, 5.213, 6.262], [1.756, 0.497, 18.657], [2.652, 8.289, 11.049], [4.776, 6.678, 9.403], [2.885, 2.42, 11.185], [5.511, 3.967, 9.461], [0.29, 8.619, 16.98], [8.525, 6.971, 12.059], [1.117, 7.121, 7.313], [8.057, 1.215, 11.48], [1.428, 1.684, 5.719], [7.371, 4.934, 5.472], [9.78, 4.975, 8.565], [7.672, 3.323, 13.142], [6.162, 5.963, 5.961], [6.855, 2.518, 6.324], [9.676, 9.382, 6.867], [8.59, 4.231, 7.74], [10.389, 1.69, 6.287], [5.089, 8.292, 9.319], [3.717, 4.89, 7.793], [0.492, 8.458, 6.622], [7.23, 8.305, 15.129], [9.458, 5.536, 10.071], [5.565, 2.328, 9.752], [7.388, 6.203, 12.857], [3.502, 9.077, 24.556], [3.256, 9.556, 18.844], [6.832, 7.858, 20.127], [1.612, 3.059, 18.739], [1.753, 2.676, 24.126], [1.753, 7.925, 24.124], [5.194, 4.858, 16.622], [7.004, 6.636, 24.492], [10.329, 3.461, 16.982], [3.502, 5.261, 23.025], [5.253, 7.924, 24.124], [5.045, 4.912, 14.768], [2.08, 1.411, 15.73], [6.105, 3.023, 13.103], [6.982, 5.462, 20.983], [0.006, 0.011, 23.025], [0.11, 2.782, 20.801], [3.352, 8.549, 17.124], [0.0, 3.827, 24.549], [5.251, 9.391, 22.736], [1.778, 1.642, 20.434], [5.308, 6.663, 20.392], [3.298, 4.386, 18.999], [1.643, 6.879, 20.436], [0.923, 1.694, 17.141], [0.001, 5.503, 20.842], [0.004, 6.637, 24.492], [3.504, 1.387, 24.498], [1.753, 4.14, 22.734], [8.969, 1.248, 20.407], [4.554, 4.893, 12.795], [8.755, 9.395, 22.732], [1.755, 1.414, 22.544], [8.756, 6.666, 22.538], [8.753, 2.674, 24.119], [0.004, 9.078, 24.55], [5.209, 1.363, 20.442], [7.0, 3.825, 24.545], [5.249, 1.412, 22.538], [7.004, 1.385, 24.489], [8.466, 6.762, 20.423], [10.285, 4.025, 19.238], [5.253, 6.663, 22.54], [1.549, 5.704, 18.767], [5.251, 2.675, 24.119], [8.752, 4.144, 22.731], [8.758, 1.415, 22.536], [0.002, 5.26, 23.024], [1.755, 6.662, 22.541], [7.003, 0.009, 23.023], [1.51, 8.333, 18.956], [3.503, 3.828, 24.552], [3.305, 5.489, 20.789], [7.002, 5.26, 23.024], [3.503, 0.01, 23.03], [7.348, 4.822, 16.675], [7.048, 0.505, 20.88], [6.406, 1.727, 16.496], [4.71, 0.571, 18.443], [3.462, 0.186, 20.799], [1.756, 9.389, 22.732], [8.754, 7.927, 24.12], [3.698, 7.962, 20.062], [3.502, 6.635, 24.496], [0.003, 1.386, 24.496], [5.25, 4.142, 22.73], [9.346, 10.269, 18.896], [7.003, 9.076, 24.549], [0.173, 0.273, 20.954], [6.862, 7.22, 14.0], [5.11, 5.452, 18.793], [8.81, 7.777, 18.408], [7.026, 7.428, 16.554], [2.839, 0.413, 13.973], [3.615, 2.769, 20.296], [3.329, 5.544, 17.0], [4.508, 1.215, 14.491], [9.945, 0.564, 16.242], [8.71, 5.429, 18.836], [2.051, 7.106, 16.991], [1.404, 6.876, 15.098], [0.088, 4.538, 14.355], [10.245, 9.535, 15.565], [6.414, 9.645, 15.148], [8.966, 2.567, 18.982], [10.12, 8.807, 18.817], [8.081, 4.871, 13.617], [9.108, 4.058, 15.56], [6.174, 2.455, 19.121], [8.197, 6.293, 17.279], [6.408, 1.068, 14.497], [4.391, 3.158, 17.439], [4.072, 6.796, 12.608], [2.444, 1.55, 12.477], [1.176, 5.732, 13.778], [10.204, 8.039, 20.456], [3.786, 9.375, 13.119], [9.474, 6.153, 16.294]]}, "structure_after_r2SCAN": {"cell_angstrom": [10.5, 10.5, 30.0], "elements": "O O O O O O O O O Si O O Si Si O Si Si Si O O O O O O O Si O O O O O Si O O O O O O O O O O Si Si Si O Si O O O Si O O O Si Si O O Si Si Si O Si O Si Si O O Si O Si Si O Hf O O Hf Hf Hf O O Hf Hf O O O O Hf O O O O Hf Hf Hf Hf Hf O O O O Hf Hf O O O Hf O Hf O O O Hf Hf O O Hf O O Hf O Hf O O O Hf Hf O O O O O O Hf O O O O O O O O O O O Zr O O O O O Zr O O V O O V O Zr O V Zr O O O V O O O", "tags": "01101110110101000101001000100111001000011100110111111101000100000100111121112212122111121122111111222112222212221121222222121221111122122212111111111111111111111111111111", "positions_angstrom": [[2.528, 2.356, 7.986], [3.823, 9.239, 8.9], [9.31, 0.323, 10.768], [9.384, 2.866, 5.714], [3.4, 3.917, 11.503], [6.33, 5.588, 11.924], [8.882, 8.761, 14.909], [5.701, 1.542, 8.372], [4.247, 1.783, 10.475], [2.393, 8.791, 9.536], [9.777, 0.232, 5.983], [0.596, 6.277, 12.15], [1.121, 2.605, 8.76], [5.488, 1.929, 17.683], [4.651, 5.591, 5.444], [5.046, 5.304, 8.598], [5.757, 1.38, 6.759], [10.135, 9.707, 9.89], [10.267, 6.33, 7.799], [8.701, 2.743, 11.95], [6.161, 8.542, 8.101], [0.676, 4.146, 8.604], [2.604, 4.887, 13.695], [8.3, 8.687, 6.432], [2.06, 7.514, 8.584], [2.782, 2.344, 6.368], [1.012, 9.716, 14.392], [6.246, 7.569, 5.658], [6.214, 5.723, 7.566], [10.131, 8.187, 10.485], [1.24, 9.951, 9.622], [9.874, 6.731, 11.133], [2.756, 3.814, 5.68], [6.211, 10.37, 6.284], [6.943, 1.78, 10.447], [10.495, 1.789, 7.919], [9.468, 9.701, 8.438], [2.093, 6.323, 6.275], [4.251, 1.66, 6.146], [5.306, 8.615, 10.912], [1.518, 2.337, 10.29], [8.197, 2.628, 14.514], [6.706, 8.83, 6.604], [8.045, 3.649, 6.3], [4.038, 8.272, 11.953], [7.494, 0.555, 12.743], [3.29, 5.213, 6.262], [1.815, 0.52, 18.582], [2.674, 8.315, 11.047], [4.774, 6.676, 9.408], [2.91, 2.426, 11.157], [5.515, 3.977, 9.472], [0.37, 8.674, 16.917], [8.599, 7.015, 12.074], [1.117, 7.121, 7.313], [8.117, 1.258, 11.431], [1.428, 1.684, 5.719], [7.371, 4.934, 5.472], [9.78, 4.975, 8.565], [7.724, 3.38, 13.074], [6.162, 5.963, 5.961], [6.855, 2.518, 6.324], [9.676, 9.382, 6.867], [8.59, 4.231, 7.74], [10.389, 1.69, 6.287], [5.097, 8.286, 9.307], [3.717, 4.89, 7.793], [0.492, 8.458, 6.622], [7.28, 8.388, 15.071], [9.468, 5.543, 10.079], [5.588, 2.34, 9.741], [7.428, 6.263, 12.832], [3.548, 9.11, 24.486], [3.308, 9.569, 18.771], [6.875, 7.859, 20.014], [1.647, 3.085, 18.692], [1.799, 2.709, 24.056], [1.8, 7.958, 24.053], [5.231, 4.783, 16.557], [7.051, 6.669, 24.422], [10.361, 3.481, 16.944], [3.548, 5.294, 22.955], [5.299, 7.958, 24.054], [5.113, 4.895, 14.711], [2.154, 1.425, 15.696], [6.158, 3.08, 13.014], [7.041, 5.485, 20.912], [0.053, 0.045, 22.955], [0.145, 2.798, 20.726], [3.404, 8.569, 17.058], [0.047, 3.86, 24.479], [5.298, 9.425, 22.666], [1.812, 1.662, 20.364], [5.362, 6.656, 20.308], [3.333, 4.399, 18.938], [1.692, 6.9, 20.364], [0.983, 1.717, 17.078], [0.05, 5.529, 20.768], [0.05, 6.67, 24.422], [3.551, 1.42, 24.428], [1.8, 4.174, 22.664], [9.0, 1.265, 20.332], [4.604, 4.905, 12.732], [8.802, 9.429, 22.662], [1.802, 1.447, 22.474], [8.803, 6.7, 22.468], [8.799, 2.707, 24.049], [0.05, 9.112, 24.48], [5.242, 1.384, 20.373], [7.046, 3.858, 24.475], [5.296, 1.446, 22.468], [7.05, 1.419, 24.419], [8.519, 6.791, 20.344], [10.304, 4.041, 19.164], [5.299, 6.697, 22.47], [1.618, 5.742, 18.688], [5.298, 2.708, 24.049], [8.799, 4.177, 22.661], [8.805, 1.449, 22.466], [0.049, 5.294, 22.954], [1.802, 6.696, 22.47], [7.05, 0.042, 22.953], [1.563, 8.362, 18.908], [3.549, 3.861, 24.482], [3.356, 5.504, 20.73], [7.048, 5.294, 22.954], [3.549, 0.043, 22.959], [7.382, 4.872, 16.626], [7.087, 0.526, 20.82], [6.405, 1.87, 16.405], [4.765, 0.568, 18.361], [3.51, 0.197, 20.732], [1.802, 9.422, 22.662], [8.801, 7.96, 24.05], [3.756, 7.972, 19.988], [3.549, 6.669, 24.426], [0.05, 1.419, 24.426], [5.297, 4.175, 22.659], [9.421, 10.32, 18.806], [7.05, 9.11, 24.479], [0.221, 0.294, 20.888], [6.89, 7.29, 13.965], [5.157, 5.447, 18.723], [8.882, 7.824, 18.325], [7.111, 7.523, 16.507], [2.906, 0.427, 13.931], [3.651, 2.783, 20.249], [3.404, 5.556, 16.932], [4.546, 1.316, 14.416], [10.003, 0.613, 16.16], [8.766, 5.475, 18.76], [2.122, 7.11, 16.913], [1.446, 6.881, 15.04], [0.132, 4.533, 14.322], [10.306, 9.578, 15.494], [6.459, 9.728, 15.12], [8.948, 2.618, 18.946], [10.18, 8.84, 18.745], [8.11, 4.92, 13.592], [9.132, 4.079, 15.514], [6.194, 2.466, 19.047], [8.234, 6.342, 17.195], [6.44, 1.138, 14.407], [4.351, 3.135, 17.411], [4.095, 6.804, 12.596], [2.468, 1.562, 12.458], [1.225, 5.718, 13.732], [10.25, 8.078, 20.388], [3.854, 9.379, 13.118], [9.515, 6.183, 16.21]]}, "run_times": ["melt and quench of 2 cells with the learned potential PET-MAD, 64 runs (170 atoms): 2,926 to 6,431 s each on 4 vCPUs (AMD EPYC, Intel Xeon).", "r²SCAN relaxation, 128 runs (170 atoms): 110 to 1,240 s each on 16 vCPUs (AMD EPYC, Intel Xeon).", "HSE06 single point, 3 runs (170 atoms): 637 to 2,384 s each on 16 vCPUs (AMD EPYC, Intel Xeon)."]}